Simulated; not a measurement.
{"formula": "GaC4N2H4Cl3", "space_group": "C2/c", "property": "phonon spectrum", "method": {"name": "harmonic phonons by finite displacements in r²SCAN+rVV10", "program": "The DFT code for the forces and phonopy 4.13 for the interpolation, with our own scripts for the force constants and sums", "known_error": "In our tests of r²SCAN on insulators without moments, the highest optical frequency at Γ, without any longitudinal shift, was typically 1.3% from the measured one (91 crystals) and the entropy at 298 K 1.2% (62), with nine in ten within about 6 and 4%, but one soft polar mode was 30% too low."}, "notes": ["The force constants are from frozen waves at 6 distinct wavevectors, on a superlattice that is at least 12 Å across.", "The LO–TO splitting is from Born charges and ε∞ found by perturbation theory with r²SCAN.", "The sums over the modes are given whether or not the crystal survives to each temperature, and leave out anharmonicity and thermal expansion.", "An instability between the calculated wavevectors could be missed, as could a weak one to a uniform strain.", "The Debye temperature is that of a Debye spectrum with the same mean frequency, and can lie far from the usual one, which rests on the sound waves.", "The dispersion's lines are in the reciprocal axes of the conventional cell, and run from Γ up to the wave that doubles the primitive cell. A point with * is interpolated, which is least sure for the lowest branches, and can make a real mode imaginary. At ζ = 0 the longitudinal modes have their shift for that direction.", "Wavevectors q are in the reciprocal axes of the conventional cell.", "The remaining notes are on the crystal's structure and ground state.", "The gap in r²SCAN+rVV10 is typically 20 to 30% too narrow, by our tests."], "caution": "Some of these results are doubtful; see the notes after them.", "structure": {"cell": {"a": 10.996, "b": 6.298, "c": 11.473, "beta": 101.4}, "sites": [["Ga", "4e", 0, 0.2205, 0.25], ["C", "8f", 0.1699, 0.0883, 0.4858], ["C", "8f", 0.2367, 0.3966, 0.4139], ["N", "8f", 0.1572, 0.2345, 0.4002], ["H", "8f", 0.1062, 0.0445, 0.9737], ["H", "8f", 0.2259, 0.4844, 0.8446], ["Cl", "4e", 0, 0.8728, 0.25], ["Cl", "8f", 0.1098, 0.3799, 0.135]], "relaxed_in": "r²SCAN+rVV10", "starting_structure": "a measured one from the Crystallography Open Database"}, "values": {"has_imaginary_modes": false, "highest_frequency_cm-1": 3208, "optical_frequencies_at_gamma_cm-1": [47, 60, 64, 73, 75, 78, 90, 100, 103, 112, 112, 120, 129, 143, 151, 153, 161, 170, 181, 182, 185, 193, 236, 244, 250, 269, 269, 317, 326, 361, 361, 372, 372, 373, 384, 490, 491, 669, 670, 712, 712, 766, 767, 831, 831, 933, 933, 1007, 1008, 1010, 1010, 1057, 1057, 1072, 1076, 1118, 1119, 1144, 1146, 1238, 1242, 1265, 1267, 1355, 1356, 1439, 1440, 1511, 1512, 1566, 1566, 1644, 1644, 3196, 3196, 3197, 3197, 3204, 3204, 3206, 3208], "frequencies_at_zone_boundary_cm-1": {"q = (1/2, 1/2, 1/2)": [24, 36, 37, 45, 59, 72, 73, 81, 81, 87, 92, 102, 103, 118, 119, 128, 144, 145, 153, 158, 167, 179, 183, 185, 195, 235, 243, 249, 267, 271, 319, 326, 359, 369, 375, 378, 383, 386, 493, 496, 670, 670, 711, 713, 765, 768, 836, 845, 921, 930, 1001, 1007, 1011, 1015, 1057, 1058, 1073, 1075, 1118, 1121, 1143, 1145, 1238, 1245, 1266, 1267, 1356, 1357, 1439, 1440, 1511, 1511, 1566, 1567, 1644, 1645, 3196, 3196, 3196, 3197, 3204, 3204, 3207, 3208], "q = (0, 0, 1/2)": [27, 27, 28, 28, 70, 70, 77, 77, 88, 88, 97, 97, 105, 105, 118, 118, 149, 149, 166, 166, 180, 180, 186, 186, 216, 216, 252, 252, 265, 265, 322, 322, 361, 361, 372, 372, 384, 384, 492, 492, 670, 670, 712, 712, 766, 766, 831, 831, 933, 933, 1008, 1008, 1010, 1010, 1057, 1057, 1076, 1076, 1118, 1118, 1146, 1146, 1240, 1240, 1266, 1266, 1356, 1356, 1440, 1440, 1512, 1512, 1566, 1566, 1644, 1644, 3196, 3196, 3197, 3197, 3204, 3204, 3207, 3207], "q = (1, 0, 0)": [36, 51, 55, 61, 67, 69, 75, 79, 82, 84, 87, 101, 102, 111, 114, 130, 145, 146, 151, 158, 165, 180, 183, 183, 200, 235, 241, 247, 266, 270, 320, 327, 368, 371, 375, 377, 381, 382, 492, 497, 669, 671, 710, 710, 763, 765, 840, 843, 924, 928, 998, 998, 1016, 1018, 1056, 1057, 1073, 1076, 1116, 1120, 1142, 1145, 1239, 1251, 1266, 1266, 1357, 1357, 1438, 1440, 1511, 1511, 1565, 1566, 1643, 1645, 3196, 3196, 3196, 3196, 3204, 3204, 3207, 3208], "q = (1/2, 1/2, 0)": [37, 40, 48, 50, 66, 72, 76, 80, 82, 83, 92, 97, 100, 110, 117, 122, 139, 149, 160, 163, 166, 169, 185, 189, 215, 216, 251, 251, 265, 266, 323, 323, 359, 369, 375, 380, 381, 386, 494, 496, 670, 670, 712, 713, 765, 768, 836, 845, 921, 929, 1001, 1007, 1011, 1014, 1057, 1057, 1073, 1074, 1119, 1120, 1144, 1144, 1239, 1244, 1267, 1267, 1356, 1357, 1439, 1440, 1511, 1511, 1566, 1566, 1644, 1644, 3196, 3196, 3197, 3197, 3204, 3204, 3207, 3208], "q = (1, 0, 1/2)": [53, 53, 61, 61, 71, 71, 79, 79, 80, 80, 94, 94, 99, 99, 118, 118, 143, 143, 160, 160, 166, 166, 189, 189, 216, 216, 249, 249, 265, 265, 324, 324, 369, 369, 376, 376, 382, 382, 495, 495, 670, 670, 710, 710, 764, 764, 841, 841, 926, 926, 998, 998, 1018, 1018, 1056, 1056, 1075, 1075, 1118, 1118, 1144, 1144, 1246, 1246, 1266, 1266, 1357, 1357, 1439, 1439, 1511, 1511, 1566, 1566, 1644, 1644, 3196, 3196, 3196, 3196, 3204, 3204, 3208, 3208]}, "dispersion_cm-1": {"(ζ, 0, 0)": {"ζ = 0": [0, 0, 0, 47, 60, 64, 73, 75, 79, 90, 100, 103, 112, 116, 120, 129, 151, 153, 161, 167, 181, 181, 182, 186, 193, 237, 244, 250, 269, 269, 317, 326, 361, 361, 372, 372, 382, 384, 491, 492, 669, 670, 712, 712, 766, 767, 831, 831, 933, 933, 1007, 1008, 1010, 1010, 1057, 1057, 1075, 1076, 1118, 1119, 1145, 1146, 1238, 1242, 1265, 1267, 1355, 1356, 1440, 1441, 1511, 1512, 1566, 1566, 1644, 1644, 3196, 3196, 3197, 3197, 3204, 3204, 3206, 3208], "ζ = 1/2*": [27, 38, 57, 58, 70, 75, 75, 76, 77, 86, 88, 95, 104, 112, 115, 116, 142, 150, 160, 166, 167, 181, 185, 190, 215, 217, 250, 251, 265, 265, 323, 324, 365, 366, 373, 374, 382, 384, 492, 494, 669, 671, 711, 711, 765, 765, 835, 837, 929, 931, 1001, 1001, 1015, 1016, 1057, 1057, 1074, 1076, 1117, 1119, 1144, 1145, 1239, 1247, 1265, 1266, 1356, 1356, 1439, 1440, 1511, 1511, 1566, 1566, 1644, 1644, 3196, 3196, 3197, 3197, 3204, 3204, 3207, 3208], "ζ = 1": [36, 51, 55, 61, 67, 69, 75, 79, 82, 84, 87, 101, 102, 111, 114, 130, 145, 146, 151, 158, 165, 180, 183, 183, 200, 235, 241, 247, 266, 270, 320, 327, 368, 371, 375, 377, 381, 382, 492, 497, 669, 671, 710, 710, 763, 765, 840, 843, 924, 928, 998, 998, 1016, 1018, 1056, 1057, 1073, 1076, 1116, 1120, 1142, 1145, 1239, 1251, 1266, 1266, 1357, 1357, 1438, 1440, 1511, 1511, 1565, 1566, 1643, 1645, 3196, 3196, 3196, 3196, 3204, 3204, 3207, 3208]}, "(0, ζ, 0)": {"ζ = 0": [0, 0, 0, 47, 60, 65, 73, 75, 78, 90, 100, 103, 112, 112, 128, 129, 143, 151, 153, 161, 170, 181, 182, 185, 193, 236, 244, 250, 269, 269, 317, 326, 361, 362, 372, 373, 384, 390, 490, 493, 669, 670, 712, 712, 766, 767, 831, 831, 933, 933, 1007, 1008, 1010, 1010, 1057, 1057, 1072, 1076, 1118, 1119, 1144, 1146, 1238, 1242, 1265, 1268, 1355, 1356, 1439, 1445, 1511, 1512, 1566, 1566, 1644, 1644, 3196, 3196, 3197, 3197, 3204, 3204, 3206, 3208], "ζ = 1/2*": [30, 33, 49, 53, 57, 65, 68, 72, 89, 89, 96, 97, 111, 111, 119, 128, 143, 147, 151, 163, 165, 176, 185, 186, 195, 235, 243, 248, 267, 270, 317, 327, 364, 364, 376, 380, 381, 386, 494, 495, 669, 670, 712, 713, 766, 766, 839, 841, 925, 926, 1003, 1004, 1013, 1013, 1057, 1057, 1073, 1074, 1118, 1121, 1143, 1145, 1240, 1243, 1267, 1267, 1356, 1357, 1439, 1441, 1511, 1511, 1566, 1567, 1643, 1645, 3196, 3196, 3197, 3197, 3204, 3204, 3207, 3208], "ζ = 1": [36, 51, 55, 61, 67, 69, 75, 79, 82, 84, 87, 101, 102, 111, 114, 130, 145, 146, 151, 158, 165, 180, 183, 183, 200, 235, 241, 247, 266, 270, 320, 327, 368, 371, 375, 377, 381, 382, 492, 497, 669, 671, 710, 710, 763, 765, 840, 843, 924, 928, 998, 998, 1016, 1018, 1056, 1057, 1073, 1076, 1116, 1120, 1142, 1145, 1239, 1251, 1266, 1266, 1357, 1357, 1438, 1440, 1511, 1511, 1565, 1566, 1643, 1645, 3196, 3196, 3196, 3196, 3204, 3204, 3207, 3208]}, "(0, 0, ζ)": {"ζ = 0": [0, 0, 0, 47, 60, 64, 73, 75, 78, 90, 100, 103, 112, 112, 120, 129, 151, 153, 161, 169, 180, 181, 182, 186, 193, 237, 244, 250, 269, 269, 317, 326, 361, 361, 372, 372, 384, 384, 491, 492, 669, 670, 712, 712, 766, 767, 831, 832, 933, 933, 1007, 1008, 1010, 1010, 1057, 1057, 1076, 1076, 1118, 1119, 1146, 1147, 1238, 1242, 1265, 1267, 1355, 1356, 1440, 1441, 1511, 1512, 1566, 1566, 1644, 1644, 3196, 3196, 3197, 3197, 3204, 3205, 3206, 3208], "ζ = 1/4*": [12, 15, 37, 40, 48, 67, 73, 79, 87, 93, 98, 100, 107, 112, 114, 123, 149, 152, 164, 168, 180, 180, 184, 186, 200, 231, 247, 252, 267, 268, 318, 325, 361, 361, 372, 372, 384, 384, 491, 492, 670, 670, 712, 712, 766, 767, 831, 832, 933, 933, 1007, 1008, 1010, 1010, 1057, 1057, 1076, 1076, 1118, 1119, 1146, 1147, 1238, 1242, 1266, 1267, 1356, 1356, 1440, 1441, 1511, 1512, 1566, 1566, 1644, 1644, 3196, 3196, 3197, 3197, 3204, 3204, 3207, 3207], "ζ = 1/2": [27, 27, 28, 28, 70, 70, 77, 77, 88, 88, 97, 97, 105, 105, 118, 118, 149, 149, 166, 166, 180, 180, 186, 186, 216, 216, 252, 252, 265, 265, 322, 322, 361, 361, 372, 372, 384, 384, 492, 492, 670, 670, 712, 712, 766, 766, 831, 831, 933, 933, 1008, 1008, 1010, 1010, 1057, 1057, 1076, 1076, 1118, 1118, 1146, 1146, 1240, 1240, 1266, 1266, 1356, 1356, 1440, 1440, 1512, 1512, 1566, 1566, 1644, 1644, 3196, 3196, 3197, 3197, 3204, 3204, 3207, 3207]}}, "density_of_states": {"bin_width_cm-1": 200, "percent_of_modes": [29, 16, 2, 7, 5, 14, 7, 7, 2, 0, 0, 0, 0, 0, 0, 5, 5]}, "mean_frequency_cm-1": 884, "mean_frequency_by_element_cm-1": {"Ga": 193, "C": 860, "N": 747, "H": 1683, "Cl": 171}, "debye_temperature_of_the_mean_frequency_K": 1695, "widest_gap_cm-1": 1551, "branch_groups": [{"branches": 16, "range_cm-1": [0, 130], "kinetic_energy_percent": {"Cl": 57, "C": 19, "Ga": 13}}, {"branches": 12, "range_cm-1": [139, 253], "kinetic_energy_percent": {"Cl": 37, "C": 25, "Ga": 18, "N": 16}}, {"branches": 2, "range_cm-1": [264, 271], "kinetic_energy_percent": {"C": 44, "N": 32, "H": 12}}, {"branches": 2, "range_cm-1": [317, 328], "kinetic_energy_percent": {"Cl": 94}}, {"branches": 6, "range_cm-1": [359, 396], "kinetic_energy_percent": {"Cl": 40, "Ga": 27, "C": 22, "H": 12}}, {"branches": 2, "range_cm-1": [490, 497], "kinetic_energy_percent": {"N": 71, "C": 18, "H": 10}}, {"branches": 2, "range_cm-1": [669, 671], "kinetic_energy_percent": {"N": 60, "C": 35}}, {"branches": 2, "range_cm-1": [710, 713], "kinetic_energy_percent": {"C": 86}}, {"branches": 2, "range_cm-1": [763, 768], "kinetic_energy_percent": {"C": 43, "N": 39, "H": 18}}, {"branches": 2, "range_cm-1": [831, 845], "kinetic_energy_percent": {"H": 84, "C": 13}}, {"branches": 2, "range_cm-1": [921, 933], "kinetic_energy_percent": {"H": 79, "C": 21}}, {"branches": 4, "range_cm-1": [998, 1018], "kinetic_energy_percent": {"H": 70, "C": 30}}, {"branches": 2, "range_cm-1": [1056, 1058], "kinetic_energy_percent": {"C": 62, "N": 29}}, {"branches": 2, "range_cm-1": [1072, 1078], "kinetic_energy_percent": {"N": 53, "C": 35, "H": 12}}, {"branches": 2, "range_cm-1": [1116, 1121], "kinetic_energy_percent": {"H": 59, "C": 33}}, {"branches": 2, "range_cm-1": [1142, 1148], "kinetic_energy_percent": {"C": 51, "H": 46}}, {"branches": 2, "range_cm-1": [1238, 1251], "kinetic_energy_percent": {"H": 82, "C": 17}}, {"branches": 2, "range_cm-1": [1265, 1268], "kinetic_energy_percent": {"C": 56, "N": 44}}, {"branches": 2, "range_cm-1": [1355, 1357], "kinetic_energy_percent": {"H": 82, "N": 15}}, {"branches": 2, "range_cm-1": [1438, 1445], "kinetic_energy_percent": {"H": 44, "C": 42, "N": 14}}, {"branches": 2, "range_cm-1": [1511, 1512], "kinetic_energy_percent": {"H": 45, "C": 44, "N": 11}}, {"branches": 2, "range_cm-1": [1565, 1567], "kinetic_energy_percent": {"C": 51, "N": 45}}, {"branches": 2, "range_cm-1": [1643, 1645], "kinetic_energy_percent": {"C": 77, "H": 13, "N": 10}}, {"branches": 4, "range_cm-1": [3196, 3197], "kinetic_energy_percent": {"H": 92}}, {"branches": 4, "range_cm-1": [3203, 3208], "kinetic_energy_percent": {"H": 91}}], "zero_point_energy_meV_per_atom": 164.4, "vibrational_free_energy_meV_per_atom": {"50 K": 164, "100 K": 162, "200 K": 152, "298 K": 138, "600 K": 69, "1000 K": -64}, "vibrational_entropy_J_per_K_mol_atoms": {"50 K": 2.3, "100 K": 6.0, "200 K": 11.9, "298 K": 16.4, "600 K": 27.0, "1000 K": 36.8}, "isochoric_heat_capacity_J_per_K_mol_atoms": {"50 K": 3.7, "100 K": 6.8, "200 K": 10.2, "298 K": 12.6, "600 K": 17.7, "1000 K": 20.8}, "isochoric_specific_heat_at_298_K_J_per_g_K": 0.687, "mean_on_site_force_constant_N_per_m": {"Ga": 220, "C": 828, "N": 658, "H": 234, "Cl": 88}, "rms_displacement_along_one_axis_at_298_K_Å": {"Ga": 0.143, "C": 0.168, "N": 0.151, "H": 0.239, "Cl": 0.18}, "rms_displacement_along_one_axis_at_0_K_Å": {"Ga": 0.048, "C": 0.07, "N": 0.063, "H": 0.141, "Cl": 0.068}, "rms_displacement_by_axis_at_298_K_Å": {"Ga": {"a": 0.142, "b": 0.146, "c": 0.143}, "C": {"a": 0.177, "b": 0.177, "c": 0.162}, "N": {"a": 0.146, "b": 0.166, "c": 0.148}, "H": {"a": 0.271, "b": 0.232, "c": 0.233}, "Cl": {"a": 0.193, "b": 0.177, "c": 0.176}}}, "ground_state": {"method": "r²SCAN+rVV10", "program": "dft", "energy_above_hull_meV_per_atom": 205, "magnetic_order": "none"}, "notes_on_the_results": {"notes": ["The optical frequencies at Γ are without the shift of the longitudinal modes, which takes none above the highest.", "The zone's boundary is listed only where a wave doubles the cell. The softest mode there has 40% of its kinetic energy on Cl, 29% on Ga, 18% on C and 11% on N.", "The displacements are rough, since they rest on long waves that slide layers, chains or molecules past one another."]}, "run_times": {"this_property": ["r²SCAN+rVV10 single point, 193 runs: from 10 s (28 atoms, 64 k-points) to 36 s (56 atoms, 32 k-points) on 16 vCPUs, summing to 74 min.", "r²SCAN DFPT permittivity and Born charges with their ground state (28 atoms, 24 k-points, further k-points of its own for the field's response): 15 s on 16 vCPUs (AMD EPYC).", "phonopy, phonon spectrum and thermal properties from given force constants (28 atoms): 16 s on 4 vCPUs (AMD EPYC).", "phonopy, phonon density of states from given force constants (28 atoms): 7 s on 4 vCPUs (AMD EPYC).", "phonopy, phonon dispersion from given force constants (28 atoms): 2 s on 4 vCPUs (AMD EPYC).", "Together these used 20 vCPU-hours."]}}